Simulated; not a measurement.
{"formula": "TaPt12Al3", "space_group": "P4/mmm", "property": "orbital make-up of the electronic states", "method": {"name": "r²SCAN, with Löwdin's projections of the states", "program": "our DFT code", "known_error": "In our tests on 61 crystals, our DFT code and VASP agreed within 0.05 eV on a centre and 1 point on a share nine times in ten, but another choice of orbitals often changes a share by 10 to 60% of itself, and typically moves a centre by 0.1 eV, or by 0.3 for an early metal's d and 0.7 for a metal's p."}, "notes": ["Our DFT code projects the states on free atoms' orbitals, made orthogonal by Löwdin's method, and our own script averages over energy, so counts and shares are approximate.", "A shell's centre is the mean energy of the middle 80% of its filled states, over all its element's atoms, and its marks are the means around their 10% and 90% points. Its count includes its share of the bonds, so a formally empty shell has one too.", "Energies are from the Fermi level, and states are counted down to −12 eV, or −17 for Ta 5d and Al 3p. A shell may have gaps between its marks, so its centre is a mean and needn't be a level. Weight in a distant band can pull a mark far out, and the centre too.", "Densities of states are of both spins, and are converged to about 5%, except beside narrow peaks and in dips. Those at the Fermi level are averaged over about 0.1 eV, so beside a steep edge they take in its tail.", "The rest of the states lies in shells that aren't named, such as most elements' outer s, or in no orbital, as between the atoms. Most metals' empty p shells aren't projected on, so their neighbours' counts and shares take in part of that weight.", "These states are calculated without spin–orbit coupling, which would split Pt 5d and Ta 5d."], "structure": {"cell": {"a": 3.917, "c": 15.608}, "sites": [["Ta", "1a", 0, 0, 0], ["Pt", "1c", 0.5, 0.5, 0], ["Pt", "1d", 0.5, 0.5, 0.5], ["Pt", "2h", 0.5, 0.5, 0.2506], ["Pt", "4i", 0, 0.5, 0.1252], ["Pt", "4i", 0, 0.5, 0.3763], ["Al", "1b", 0, 0, 0.5], ["Al", "2g", 0, 0, 0.2592]], "relaxed_in": "r²SCAN", "starting_structure": "a calculated one from the Alexandria database"}, "values": {"filled_shells": {"Ta 5d": {"electrons_per_atom": 3.8, "centre_eV": -4.26, "lower_mark_eV": -7.0, "upper_mark_eV": -1.3}, "Pt 5d": {"electrons_per_atom": 8.9, "centre_eV": -3.77, "lower_mark_eV": -6.4, "upper_mark_eV": -1.2}, "Al 3p": {"electrons_per_atom": 2.1, "centre_eV": -5.04, "lower_mark_eV": -8.1, "upper_mark_eV": -1.7}}, "states_at_the_fermi_level_per_eV_per_atom": 0.45, "mean_states_per_eV_per_atom_in_ranges_from_the_fermi_level": {"−1.5 to 0 eV": 0.7, "−0.3 to 0 eV": 0.55, "0 to 0.3 eV": 0.35, "0 to 1.5 eV": 0.35}, "shares_at_the_fermi_level_percent": {"Pt 5d": 91, "Al 3p": 3, "Ta 5d": 1, "the rest": 5}, "states_at_the_fermi_level_per_eV_per_atom_of_its_element": {"Ta 5d": 0.11, "Pt 5d": 0.54, "Al 3p": 0.062}}, "ground_state": {"method": "r²SCAN", "program": "our DFT code", "energy_above_hull_meV_per_atom": 2, "magnetic_order": "none"}, "notes_on_the_results": {"notes": ["Within 1.5 eV of the Fermi level the density of states, per eV and atom and averaged over about 0.1 eV, is highest (1.06) at −1.30 eV. Within 1.5 eV of the Fermi level it is lowest (0.099) at +0.55 eV."]}, "run_times": {"this_property": ["Our DFT code, r²SCAN single point with density of states (16 atoms, 243 k-points, 1,445-point k-mesh for the density of states): 31 s on 16 vCPUs (AMD EPYC)."]}}